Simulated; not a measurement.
{"formula": "CaCu6Ge2", "space_group": "P4/mmm", "property": "band gap", "method": {"name": "HSE06, without phonons or spin–orbit coupling", "program": "dft", "known_error": "In our tests HSE06 closed several narrow gaps, of up to 0.3 eV, and an optical one of 0.75 eV. A zero can also be false where the real crystal has a lower symmetry."}, "values": {"band_gap_eV": 0.0}, "structure": {"cell": {"a": 4.101, "c": 7.878}, "sites": [["Ca", "1a", 0, 0, 0], ["Cu", "1b", 0, 0, 0.5], ["Cu", "1d", 0.5, 0.5, 0.5], ["Cu", "4i", 0, 0.5, 0.322], ["Ge", "2h", 0.5, 0.5, 0.1595]], "relaxed_in": "r²SCAN", "starting_structure": "a calculated one from the Alexandria database"}, "ground_state": {"method": "r²SCAN", "program": "dft", "energy_above_hull_meV_per_atom": 48, "band_gap_eV": 0.0, "magnetic_order": "none"}, "run_times": {"this_property": ["HSE06 single point with band energies (9 atoms, 128 k-points, bands at 3 k-points): 24 s on 16 vCPUs (AMD EPYC)."]}}